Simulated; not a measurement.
{"formula": "Sr8Cr3RuO16", "space_group": "I422", "property": "Mössbauer parameters", "of": {"nucleus": "99Ru"}, "method": {"name": "r²SCAN", "program": "dft", "known_error": "In our tests its isomer shifts missed 11 measured ones by 0.06 mm/s on average, of a range of 1.9."}, "notes": ["The parameters are for atoms at rest. Velocities are for the γ ray of 89.4 keV. They are calculated without the U, on the structure and in the magnetic order that r²SCAN+U gave. The coupling is eQVzz, for the excited level's tabulated quadrupole moment Q of +231 mb (Stone, IAEA, INDC(NDS)-0833, 2021).", "The hyperfine field rests on the calculated magnetic order, leaves out its orbital and dipolar parts, which can be as large, and isn't given as a value. In our tests on two oxides, with parallel spins, it was 0.9 and 2.9 times the measured one.", "The isomer shift is against Ru metal, from the density at the nucleus by a straight line that is fitted to the measured shifts of 11 sites. Four of those are complex ions, which we calculated in salts of our own choice. We haven't compared this nucleus's calculated couplings with measured ones.", "The gradients are those of the magnetic state, whose order, uneven filling of the orbitals or slight distortion can give a site a gradient or an asymmetry that the structure's symmetry forbids.", "The gradient at Ru depends on how its open d shell is filled, which spin–orbit coupling, left out here, can change. In our tests on four salts of Fe with nearly degenerate d orbitals, the splittings were mostly 1.6 to 3 times too large.", "The remaining notes are on the crystal's structure and ground state.", "r²SCAN+U can choose the wrong magnetic order, or give one to a crystal that really has none.", "With a U, an order of the d orbitals can distort a crystal far more than it really does."], "caution": "The crystal's structure or ground state is in some doubt; see the notes after the results.", "values": {"sites": {"Ru": {"isomer_shift_mm_per_s": 0.01, "quadrupole_coupling_mm_per_s": 0.22, "Vzz_1e21_V_per_m2": 2.79, "asymmetry": 0.01, "Vzz_axis": "along c (towards a neighbouring O)", "contact_hyperfine_field_T": null}}}, "structure": {"cell": {"a": 5.433, "c": 25.07}, "sites": [["Sr", "4e", 0, 0, 0.1787], ["Sr", "4e", 0, 0, 0.3199], ["Sr", "8f", 0, 0.5, 0.0738], ["Cr", "2a", 0, 0, 0], ["Cr", "4d", 0, 0.5, 0.25], ["Ru", "2b", 0, 0, 0.5], ["O", "4e", 0, 0, 0.0807], ["O", "4e", 0, 0, 0.4197], ["O", "8f", 0, 0.5, 0.173], ["O", "8g", 0.2507, 0.2507, 0], ["O", "8j", 0.2444, 0.7444, 0.25]], "relaxed_in": "r²SCAN+U (U = 1 eV on Cr)", "starting_structure": "a guess, made by putting other elements into another crystal's structure, and relaxing or resizing it with learned potentials"}, "ground_state": {"method": "r²SCAN+U", "program": "dft", "energy_above_hull_meV_per_atom": 0, "magnetic_order": "ferrimagnetic"}, "notes_on_the_results": {"notes": ["At Ru the calculation gives a contact hyperfine field of size 39.5 T.", "By Löwdin's projections, Ru's d orbitals hold 6.08 electrons, and dxy + dx²−y² − (dxz + dyz)/2 − dz² is −0.06, with z along the axis of Vzz. These counts move charge from anions to cations, so they compare only between sites with like neighbours, and to about 0.03 electron. A positive imbalance makes Vzz more positive, but uneven p orbitals, which aren't counted, often outweigh it.", "The remaining notes are on the crystal's structure and ground state.", "The crystal's structure is within 0.1 Å of space group I4/mmm.", "The crystal's relaxation began in space group I4/mmm with 28 atoms in the primitive cell, and didn't keep that symmetry.", "The electrons with a U may settle in several states, and this is the lowest that a search found in this cell.", "The crystal has moments on Ru, which has no U, and in our tests on such compounds the gap in r²SCAN+U was typically a third of HSE06's.", "The ground state leaves out spin–orbit coupling, which is strong on Ru, and can change or remove the moments, and with them the order and any gap."]}, "run_times": {"this_property": ["r²SCAN single point (28 atoms, 25 k-points, spin-polarised): 4.8 min on 4 vCPUs (Intel Xeon).", "r²SCAN single point, 2 runs (28 atoms, 100 k-points, spin-polarised): 2.5 to 2.8 min each on 16 vCPUs (AMD EPYC).", "r²SCAN single point with electric field gradients (28 atoms, 100 k-points, spin-polarised): 2.5 min on 16 vCPUs (AMD EPYC).", "Together these used 2.4 vCPU-hours."]}}